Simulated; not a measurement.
{"formula": "Mg5Zn", "space_group": "P4/mmm", "property": "Bader charges", "method": {"name": "r²SCAN, with Bader's analysis of the density", "program": "our DFT code", "known_error": "In our tests on over 100 crystals, our DFT code's and VASP's mean charges of an element differed by 0.01 e in the median, and by about 0.3 e at most, in perchlorates, where our DFT code's match a calculation with all the electrons."}, "notes": ["Sites are numbered by element in the order of the structure's list, and are given only where an element's atoms differ by 0.05 e or more.", "A Bader charge is not an oxidation state: in a salt it's usually smaller, and in an alloy it also counts how the atoms share the space.", "Our own script averages the atoms' charges, and gives any maximum of the density on a bond between two like atoms of a non-metal or metalloid to those atoms.", "Electrons between the atoms, as in an electride, count as an atom's unless the density has a maximum there."], "structure": {"cell": {"a": 3.18, "c": 12.398}, "sites": [["Mg", "1a", 0, 0, 0], ["Mg", "2g", 0, 0, 0.3603], ["Mg", "2h", 0.5, 0.5, 0.1789], ["Zn", "1d", 0.5, 0.5, 0.5]], "relaxed_in": "r²SCAN", "starting_structure": "a calculated one from the Alexandria database"}, "values": {"mean_charges_e": {"Mg": 0.38, "Zn": -1.92}, "charges_of_unlike_sites_e": {"Mg1": -0.04, "Mg2": 1.06, "Mg3": -0.08}, "mean_basin_volumes_Å3": {"Mg": 18.5, "Zn": 32.8}}, "ground_state": {"method": "r²SCAN", "program": "our DFT code", "energy_above_hull_meV_per_atom": 32, "magnetic_order": "none"}, "run_times": {"this_property": ["Our DFT code, r²SCAN single point with Bader charges (6 atoms, 676 k-points): 12 s on 4 vCPUs (AMD EPYC)."]}}